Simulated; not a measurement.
{"formula": "ScNi2Cu", "space_group": "P4/mmm", "property": "Bader charges", "method": {"name": "r²SCAN, with Bader's analysis of the density", "program": "our DFT code", "known_error": "In our tests on over 100 crystals, our DFT code's and VASP's mean charges of an element differed by 0.01 e in the median, and by about 0.3 e at most, in perchlorates, where our DFT code's match a calculation with all the electrons."}, "notes": ["A Bader charge is not an oxidation state: in a salt it's usually smaller, and in an alloy it also counts how the atoms share the space.", "Our own script averages the atoms' charges, and gives any maximum of the density on a bond between two like atoms of a non-metal or metalloid to those atoms.", "Electrons between the atoms, as in an electride, count as an atom's unless the density has a maximum there."], "values": {"mean_charges_e": {"Sc": 1.52, "Ni": -0.56, "Cu": -0.39}, "mean_basin_volumes_Å3": {"Sc": 9.4, "Ni": 14.0, "Cu": 13.5}}, "structure": {"cell": {"a": 3.796, "c": 3.537}, "sites": [["Sc", "1a", 0, 0, 0], ["Ni", "2e", 0, 0.5, 0.5], ["Cu", "1c", 0.5, 0.5, 0]], "relaxed_in": "r²SCAN", "starting_structure": "a calculated one from the Alexandria database"}, "ground_state": {"method": "r²SCAN", "program": "our DFT code", "energy_above_hull_meV_per_atom": 50, "magnetic_order": "none"}, "run_times": {"this_property": ["Our DFT code, r²SCAN single point with Bader charges (4 atoms, 4,056 k-points): 23 s on 4 vCPUs (AMD EPYC)."]}}